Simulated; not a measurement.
{"formula": "SrGa2O4", "space_group": "P2_1/c", "property": "point defect", "of": {"defect": "Ga vacancy", "site": ["Ga", "4e", 0.3043, 0.5948, 0.8901]}, "method": {"name": "HSE06 supercell at one k-point, with the atoms held where r²SCAN left them after a search in PBEsol, and corrected for its size", "program": "VASP 6.6.1, with our DFT code for the band gap and the permittivities, and pydefect 0.10.1 for the correction", "known_error": "This sort of defect wasn't checked systematically, but donors' levels deeper than 0.1 eV were 0.3 eV from measured ones on average, and anion vacancies' 0.5 eV."}, "notes": ["Only the nearest neighbours are listed, so longer bonds may be left out.", "The remaining notes are on the crystal's structure and ground state.", "The gap in r²SCAN is typically 20 to 30% too narrow, by our tests."], "caution": "Some of these results are doubtful; see the notes after them.", "values": {"host_band_gap_eV": 4.93, "stable_charges": [3, 1, -1, -3], "further_charges_may_be_stable": true, "transition_levels": [{"charges": "+3/+1", "above_valence_band_eV": 1.62, "below_conduction_band_eV": 3.31}, {"charges": "+1/-1", "above_valence_band_eV": 2.05, "below_conduction_band_eV": 2.88}, {"charges": "-1/-3", "above_valence_band_eV": 2.99, "below_conduction_band_eV": 1.94}]}, "structure": {"cell": {"a": 8.387, "b": 8.99, "c": 10.687, "beta": 93.98}, "sites": [["Sr", "4e", 0.0041, 0.2119, 0.3692], ["Sr", "4e", 0.4639, 0.7374, 0.151], ["Ga", "4e", 0.1777, 0.0559, 0.1402], ["Ga", "4e", 0.2201, 0.5645, 0.3697], ["Ga", "4e", 0.2945, 0.1078, 0.6206], ["Ga", "4e", 0.3043, 0.5948, 0.8901], ["O", "4e", 0.0212, 0.0114, 0.8203], ["O", "4e", 0.1524, 0.2439, 0.076], ["O", "4e", 0.2173, 0.5647, 0.0419], ["O", "4e", 0.2261, 0.7495, 0.2926], ["O", "4e", 0.2594, 0.5859, 0.5395], ["O", "4e", 0.2829, 0.0792, 0.2983], ["O", "4e", 0.3516, 0.0585, 0.7859], ["O", "4e", 0.4903, 0.161, 0.5669]], "relaxed_in": "r²SCAN", "starting_structure": "a calculated one from the Materials Project"}, "ground_state": {"method": "r²SCAN", "program": "our DFT code", "energy_above_hull_meV_per_atom": 0, "magnetic_order": "none"}, "notes_on_the_results": {"notes": ["Charges from +3 to −3 were calculated, in a supercell of 112 atoms whose images lie 12.3 Å apart. There, at one mean-value k-point, away from Γ, VASP relaxed 56 defect structures with PBEsol, and then, with r²SCAN, the best at each charge that the defect held. A relaxation stops, often at its first step in the second functional, once it is predicted to gain under 4 meV more in the first or 8 meV in the second, and that gain is counted. One that runs out of steps may have up to 50 meV left. The size correction (after Kumagai and Oba) uses a static permittivity of 8.4 to 11.0 by axis. Of three sites it is on the one that is lowest at a charge of −3, by 0.54 and 0.56 eV in PBEsol. Its other charges were started only there, and on another site its levels may differ. Of the four sites that Ga has, only three were calculated.", "VASP then ran HSE06 on seven of the defect's structures and on the perfect cell, with the atoms held. Those are the states that were stable in r²SCAN or might become so, and the hybrid hasn't tested any other charge. The valence-band top is the perfect cell's highest level, moved by r²SCAN's step from its k-point to the true top, and the gap of 4.9 eV is HSE06's by our DFT code.", "As the Fermi level rises through the gap, the defect's charge goes from +3 to +1, then −1, then −3. (+3/+1) lies 1.62 eV above the valence-band top and 3.31 eV below the conduction-band bottom. It takes more than one electron at once (negative U), and there the charge +2 lies 0.14 eV higher. (+1/−1) lies 2.05 eV above the valence-band top and 2.88 eV below the conduction-band bottom. It takes more than one electron at once, but there the charge 0 lies 0.08 eV higher, so near that a negative U isn't shown. (−1/−3) lies 2.99 eV above the valence-band top and 1.94 eV below the conduction-band bottom. It takes more than one electron at once (negative U), and there the charge −2 lies 0.21 eV higher.", "Counting from the valence-band top, the study from r²SCAN's energies, in the same gap, has (+3/+2) at 1.44 eV; (+2/+1) at 1.54 eV; (+1/0) at 1.93 eV; (0/−1) at 1.97 eV; (−1/−2) at 2.84 eV; (−2/−3) at 2.91 eV.", "At a charge of −3, one O atom nearby moves 1.0 Å away from the site, and then has 2 Ga at 1.84 to 2.15 Å and 2 Sr at 2.43 to 2.52 Å, while 3 other O atoms move 0.5 to 1.0 Å. At a charge of −1, one O atom nearby moves 1.2 Å, and then has 1 O at 1.50 Å, while 4 other O atoms move 0.6 to 1.0 Å. At a charge of +1, one O atom nearby moves 2.1 Å, into the empty site, and then has 2 O at 1.47 Å. At a charge of +3, one O atom nearby moves 1.7 Å, into the empty site, and then has 2 O at 1.40 to 1.46 Å, while one other O atom moves 1.7 Å towards the site, and 4 atoms have between them formed 3 O–O bonds of 1.40 to 1.46 Å.", "At a charge of 0, HSE06 leaves a force of 1.4 eV/Å, net of any in the perfect cell, on an atom of a localised state that misses being stable by 0.08 eV, so that state might gain up to some tenths of an eV by relaxing.", "At a charge of +1 at least one starting structure didn't settle, or rearranged the whole cell, and is left out. At a charge of −1 or above, the vacancy's holes can bond the anions around it in many ways. So further starting structures brought those anions together, or moved one towards the empty site. The most promising new structures, if any, were also relaxed in r²SCAN, and count where it finds them clearly lower. A still lower one isn't ruled out.", "HSE06 often makes so wide a gap too narrow, by a few tenths of an eV or, in the widest, by over 2 eV, so levels may lie further from one edge or both than is given, and one just inside the true gap may be missed."]}, "run_times": {"this_property": ["Our DFT code, r²SCAN single point (56 atoms, 12 k-points): 14 s on 16 vCPUs (AMD EPYC).", "Our DFT code, HSE06 single point (56 atoms, 8 k-points): 3.0 min on 32 vCPUs (AMD EPYC).", "Our DFT code, r²SCAN single point with band energies (56 atoms, 30 k-points, bands at 4 k-points): 21 s on 16 vCPUs (AMD EPYC).", "Our DFT code, r²SCAN DFPT Γ-point phonons, permittivity and Born charges with their ground state (56 atoms, 12 k-points, further k-points of its own for the field's response): 7.0 min on 16 vCPUs (AMD EPYC).", "pydefect, finite-size charge corrections, 68 runs: 2 to 4 s each on 4 vCPUs, summing to 3.0 min.", "Its runs, timed or not, include those on the perfect crystal, and the semilocal search for the defect's structures."]}}